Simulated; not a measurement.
{"formula": "Ag2MgCr2O8", "space_group": "Amm2", "property": "band gap", "method": {"name": "HSE06, without phonons or spin–orbit coupling, but for the values that name the coupling", "program": "dft", "known_error": "We have no test on chromates, and in our tests on 35 oxides of other early transition metals with wide gaps, HSE06 lay 1.0 eV above the measured edge of absorption on average."}, "notes": ["The chromate ion also absorbs light below this gap, by an excitation within the ion, so the gap is no edge of absorption.", "Coordinates of k are in the reciprocal axes of the conventional cell."], "structure": {"cell": {"a": 6.392, "b": 6.246, "c": 8.988}, "sites": [["Ag", "4c", 0.2611, 0, 0], ["Mg", "2a", 0, 0, 0.3453], ["Cr", "2a", 0, 0, 0.6438], ["Cr", "2b", 0.5, 0, 0.362], ["O", "4c", 0.2042, 0, 0.7488], ["O", "4c", 0.2786, 0, 0.2579], ["O", "4d", 0, 0.2089, 0.5233], ["O", "4e", 0.5, 0.2099, 0.4674]], "relaxed_in": "r²SCAN", "starting_structure": "a calculated one from the Materials Project"}, "values": {"band_gap_eV": 2.44, "gap_type": "indirect", "valence_top_at": "zone-boundary point k = (0, 0, 1)", "conduction_bottom_at": "Γ", "least_direct_gap_eV": 2.49, "least_direct_gap_at": "zone-boundary point k = (0, 0, 1)", "band_gap_with_spin_orbit_eV": 2.42}, "ground_state": {"method": "r²SCAN", "program": "dft", "energy_above_hull_meV_per_atom": 91, "band_gap_eV": 1.38, "magnetic_order": "none"}, "notes_on_the_results": {"notes": ["The gap with spin–orbit coupling is HSE06's, less the 0.02 eV that the coupling takes from the gap in r²SCAN on this structure."]}, "run_times": {"this_property": ["HSE06 single point with band energies (13 atoms, 90 k-points, bands at 6 k-points): 30 s on 16 vCPUs (AMD EPYC).", "r²SCAN+SOC single point with band energies (13 atoms, 48 k-points, with a search for the band edges over many further k-points): 30 s on 16 vCPUs (AMD EPYC).", "Together these used 16 vCPU-minutes.", "Of these, the runs added for a study of the band edges with spin–orbit coupling (methods run: r²SCAN+SOC) used 8.0 vCPU-minutes.", "A calculation may also rest on runs that weren't added for it."]}}